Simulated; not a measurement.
{"formula": "Eu2BiNbO6", "space_group": "C2/m", "property": "electric field gradients and quadrupole couplings", "method": {"name": "r²SCAN", "program": "dft", "known_error": "In our tests on 74 crystals, none a known magnet or with a U, 83 quadrupole couplings lay typically 10% from the measured ones, but small ones can be far off, and in four salts with nearly degenerate d orbitals Fe's Mössbauer splittings were mostly 1.6 to 3 times too large."}, "notes": ["The gradients are for atoms at rest. Vzz is the tensor's principal value of largest size. A coupling is the size of eQVzz/h, for the isotope's tabulated quadrupole moment Q (Stone, IAEA, INDC(NDS)-0833, 2021, and for Bi arXiv:2503.19488). A site's number counts its element's sites in the structure's order. The gradients are calculated with harder PAW data than usual, which can change the gradients at elements other than Bi by about a tenth.", "Spin–orbit coupling is left out, which can move the gradients at and beside Eu and Bi. In our tests it moved some heavy elements' by next to nothing, and Bi's in Bi₂Se₃ by over half.", "We haven't compared a gradient at Eu with measurement, so the known error doesn't cover it.", "The gradients are those of the magnetic state, whose order, uneven filling of the orbitals or slight distortion can give a site a gradient or an asymmetry that the structure's symmetry forbids. Where it makes a site's atoms differ, the largest is given. An NQR line leaves out the hyperfine field of that order, which would split it.", "The remaining notes are on the crystal's structure and ground state.", "r²SCAN can make the volume of a compound of divalent Eu 5% too small.", "r²SCAN puts europium's filled 4f states too high, so the real gap may be much wider than r²SCAN's.", "r²SCAN can choose the wrong magnetic order, or give one to a crystal that really has none."], "caution": "The crystal's structure or ground state is in some doubt; see the notes after the results.", "values": {"sites": {"Eu": {"Vzz_1e21_V_per_m2": -12.8, "asymmetry": 0.78, "isotope": "151Eu", "quadrupole_coupling_size_MHz": 279, "highest_NQR_line_MHz": 76.7}, "Bi": {"Vzz_1e21_V_per_m2": -4.03, "asymmetry": 0.51, "Vzz_axis": "along b", "isotope": "209Bi", "quadrupole_coupling_size_MHz": 41.1, "highest_NQR_line_MHz": 6.71}, "Nb": {"Vzz_1e21_V_per_m2": -1.57, "asymmetry": 0.41, "isotope": "93Nb", "quadrupole_coupling_size_MHz": 12.1, "highest_NQR_line_MHz": 1.99}, "O1": {"Vzz_1e21_V_per_m2": 2.58, "asymmetry": 0.73, "isotope": "17O", "quadrupole_coupling_size_MHz": 1.59, "highest_NQR_line_MHz": 0.441}, "O2": {"Vzz_1e21_V_per_m2": 2.19, "asymmetry": 0.66, "isotope": "17O", "quadrupole_coupling_size_MHz": 1.35, "highest_NQR_line_MHz": 0.378}}}, "structure": {"cell": {"a": 10.042, "b": 5.861, "c": 5.96, "beta": 123.69}, "sites": [["Eu", "4i", 0.2463, 0, 0.7231], ["Bi", "2a", 0, 0, 0], ["Nb", "2d", 0, 0.5, 0.5], ["O", "4i", 0.2771, 0, 0.162], ["O", "8j", 0.0685, 0.2619, 0.3432]], "relaxed_in": "r²SCAN", "starting_structure": "a calculated one from the Open Quantum Materials Database"}, "ground_state": {"method": "r²SCAN", "program": "dft", "energy_above_hull_meV_per_atom": 146, "magnetic_order": "ferromagnetic", "kind_of_order_is_decided_in_this_method": false}, "notes_on_the_results": {"notes": ["By Löwdin's projections, Bi's p orbital along the axis of Vzz holds 0.55 electrons, and the two across it 0.53 each on average. These counts move charge from anions to cations, so they compare only between sites with like neighbours, and to about 0.03 electron. In our tests an imbalance of under 0.2 electron followed the gradient poorly.", "The remaining notes are on the crystal's structure and ground state.", "Going by its formulas, the lowest mixture of competing phases holds more trivalent Eu than the crystal does. r²SCAN binds that ion too weakly, and so puts the crystal too low against that mixture.", "The magnetic order is undecided, since the lowest states are too close to rank with confidence."]}, "run_times": {"this_property": ["r²SCAN single point with electric field gradients, 2 runs (10 atoms, spin-polarised, 800 eV cutoff): 5.6 min (11×11×11 k-mesh) and 11 min (14×14×14 k-mesh) on 16 vCPUs (Intel Xeon).", "r²SCAN single point (10 atoms, 600 k-points, spin-polarised): 59 s on 16 vCPUs (Intel Xeon).", "Together these used 4.8 vCPU-hours."]}}